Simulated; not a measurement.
{"formula": "BaAl2S4", "space_group": "Cccm", "property": "infrared spectrum", "method": {"name": "r²SCAN+rVV10, from the harmonic vibrations at Γ and the Born charges, with the response to a field in r²SCAN", "program": "dft", "known_error": "In our tests of r²SCAN on 200 measured infrared and Raman lines of 41 crystals, half of the frequencies were within 1.6% and nine in ten within 7%, soft ones worst, but no intensity was compared with a measurement."}, "notes": ["By symmetry, the optical modes are 5Ag + 6B1g + 5B2g + 5B3g, seen in Raman spectra alone; 3B1u + 6B2u + 6B3u, seen in infrared spectra alone; and 3Au, seen in neither.", "Only a few kinds of bond are examined in naming a mode's motion, so it may also stretch others.", "The lines are at their harmonic, transverse frequencies. Stability away from Γ wasn't calculated. Intensities are areas, averaged over directions and for a mole of the formula as it's written. A relative one has the largest as 100, and is null where symmetry forbids the line. Brackets give the direction of the field that is absorbed. Only the main shares of the kinetic energy are given.", "The remaining notes are on the crystal's structure and ground state.", "The gap in r²SCAN+rVV10 is typically 20 to 30% too narrow, by our tests."], "structure": {"cell": {"a": 5.913, "b": 10.923, "c": 10.963}, "sites": [["Ba", "4a", 0, 0, 0.25], ["Al", "8l", 0.0007, 0.2582, 0], ["S", "8k", 0.25, 0.25, 0.1562], ["S", "8l", 0.238, 0.9061, 0]], "relaxed_in": "r²SCAN+rVV10", "starting_structure": "a calculated one from the Alexandria database"}, "values": {"infrared_active_lines": 15, "strongest_line_cm-1": 399, "its_intensity_km_per_mol": 985, "total_intensity_km_per_mol": 2691, "highest_polar_longitudinal_frequency_cm-1": 515, "lines": [{"frequency_cm-1": 37, "symmetry": "B3g", "relative_intensity": null, "raman_active": true, "kinetic_energy": "Ba 89%"}, {"frequency_cm-1": 70, "symmetry": "B2g", "relative_intensity": null, "raman_active": true, "kinetic_energy": "Ba 84%, S 15%"}, {"frequency_cm-1": 73, "symmetry": "B3u (∥ a)", "relative_intensity": 2, "raman_active": false, "kinetic_energy": "S 45%, Ba 40%, Al 15%"}, {"frequency_cm-1": 79, "symmetry": "B2u (∥ b)", "relative_intensity": 0, "raman_active": false, "kinetic_energy": "S 68%, Al 32%"}, {"frequency_cm-1": 85, "symmetry": "B3u (∥ a)", "relative_intensity": 2, "raman_active": false, "kinetic_energy": "S 55%, Al 30%"}, {"frequency_cm-1": 105, "symmetry": "Au", "relative_intensity": null, "raman_active": false, "kinetic_energy": "S 61%, Al 39%"}, {"frequency_cm-1": 116, "symmetry": "B1g", "relative_intensity": null, "raman_active": true, "kinetic_energy": "Ba 99%"}, {"frequency_cm-1": 117, "symmetry": "B2u (∥ b)", "relative_intensity": 9, "raman_active": false, "kinetic_energy": "Ba 54%, S 30%, Al 15%"}, {"frequency_cm-1": 120, "symmetry": "B1u (∥ c)", "relative_intensity": 9, "raman_active": false, "kinetic_energy": "Ba 54%, S 30%, Al 16%"}, {"frequency_cm-1": 131, "symmetry": "B3g", "relative_intensity": null, "raman_active": true, "kinetic_energy": "S 79%, Al 16%"}, {"frequency_cm-1": 138, "symmetry": "B2g", "relative_intensity": null, "raman_active": true, "kinetic_energy": "S 86%"}, {"frequency_cm-1": 158, "symmetry": "B3g", "relative_intensity": null, "raman_active": true, "kinetic_energy": "S 82%"}, {"frequency_cm-1": 167, "symmetry": "B2g", "relative_intensity": null, "raman_active": true, "kinetic_energy": "S 75%, Al 23%"}, {"frequency_cm-1": 178, "symmetry": "B1g", "relative_intensity": null, "raman_active": true, "kinetic_energy": "S 50%, Al 49%"}, {"frequency_cm-1": 181, "symmetry": "Ag", "relative_intensity": null, "raman_active": true, "kinetic_energy": "S 51%, Al 49%"}, {"frequency_cm-1": 192, "symmetry": "B3g", "relative_intensity": null, "raman_active": true, "kinetic_energy": "S 85%, Al 15%"}, {"frequency_cm-1": 199, "symmetry": "B2g", "relative_intensity": null, "raman_active": true, "kinetic_energy": "S 75%, Al 21%"}, {"frequency_cm-1": 209, "symmetry": "Au", "relative_intensity": null, "raman_active": false, "kinetic_energy": "S 98%"}, {"frequency_cm-1": 209, "symmetry": "B3u (∥ a)", "relative_intensity": 0, "raman_active": false, "kinetic_energy": "S 91%"}, {"frequency_cm-1": 210, "symmetry": "B2u (∥ b)", "relative_intensity": 6, "raman_active": false, "kinetic_energy": "S 92%"}, {"frequency_cm-1": 212, "symmetry": "B1u (∥ c)", "relative_intensity": 8, "raman_active": false, "kinetic_energy": "S 92%"}, {"frequency_cm-1": 290, "symmetry": "Ag", "relative_intensity": null, "raman_active": true, "kinetic_energy": "S 72%, Al 28%"}, {"frequency_cm-1": 291, "symmetry": "B1g", "relative_intensity": null, "raman_active": true, "kinetic_energy": "S 75%, Al 25%"}, {"frequency_cm-1": 313, "symmetry": "B3u (∥ a)", "relative_intensity": 0, "raman_active": false, "kinetic_energy": "S 100%"}, {"frequency_cm-1": 319, "symmetry": "B2u (∥ b)", "relative_intensity": 0, "raman_active": false, "kinetic_energy": "S 99%"}, {"frequency_cm-1": 358, "symmetry": "B1g", "relative_intensity": null, "raman_active": true, "kinetic_energy": "S 75%, Al 25%", "motion": "stretches Al–S"}, {"frequency_cm-1": 359, "symmetry": "Ag", "relative_intensity": null, "raman_active": true, "kinetic_energy": "S 73%, Al 27%", "motion": "stretches Al–S"}, {"frequency_cm-1": 366, "symmetry": "B3g", "relative_intensity": null, "raman_active": true, "kinetic_energy": "Al 57%, S 43%", "motion": "stretches Al–S"}, {"frequency_cm-1": 373, "symmetry": "B2g", "relative_intensity": null, "raman_active": true, "kinetic_energy": "Al 51%, S 49%", "motion": "stretches Al–S"}, {"frequency_cm-1": 380, "symmetry": "Ag", "relative_intensity": null, "raman_active": true, "kinetic_energy": "S 76%, Al 24%", "motion": "stretches Al–S"}, {"frequency_cm-1": 381, "symmetry": "B1g", "relative_intensity": null, "raman_active": true, "kinetic_energy": "S 74%, Al 26%", "motion": "stretches Al–S"}, {"frequency_cm-1": 399, "symmetry": "B3u (∥ a)", "relative_intensity": 100, "raman_active": false, "kinetic_energy": "Al 67%, S 33%", "motion": "stretches Al–S"}, {"frequency_cm-1": 401, "symmetry": "B2u (∥ b)", "relative_intensity": 11, "raman_active": false, "kinetic_energy": "Al 65%, S 35%", "motion": "stretches Al–S"}, {"frequency_cm-1": 454, "symmetry": "B1u (∥ c)", "relative_intensity": 52, "raman_active": false, "kinetic_energy": "Al 61%, S 39%", "motion": "stretches Al–S"}, {"frequency_cm-1": 462, "symmetry": "B3u (∥ a)", "relative_intensity": 30, "raman_active": false, "kinetic_energy": "Al 64%, S 36%", "motion": "stretches Al–S"}, {"frequency_cm-1": 462, "symmetry": "B2u (∥ b)", "relative_intensity": 43, "raman_active": false, "kinetic_energy": "Al 63%, S 37%", "motion": "stretches Al–S"}, {"frequency_cm-1": 497, "symmetry": "Au", "relative_intensity": null, "raman_active": false, "kinetic_energy": "Al 60%, S 40%", "motion": "stretches Al–S"}, {"frequency_cm-1": 518, "symmetry": "Ag", "relative_intensity": null, "raman_active": true, "kinetic_energy": "Al 71%, S 29%", "motion": "stretches Al–S"}, {"frequency_cm-1": 522, "symmetry": "B1g", "relative_intensity": null, "raman_active": true, "kinetic_energy": "Al 75%, S 25%", "motion": "stretches Al–S"}]}, "ground_state": {"method": "r²SCAN+rVV10", "program": "dft", "energy_above_hull_meV_per_atom": 0, "magnetic_order": "none"}, "notes_on_the_results": {"notes": ["The Born charges, as means over directions and each element's atoms, are 2.65 for Ba, 2.33 for Al and −1.83 for S. A line's dipole needn't follow from the mean Born charges, since their principal values run from 1.97 to 3.01 for Ba, from 1.88 to 3.23 for Al and from −2.26 to −1.32 for S."]}, "run_times": {"this_property": ["r²SCAN+rVV10 finite-difference Γ-point phonons with their ground state (14 atoms, 32 k-points): 35 s on 16 vCPUs (AMD EPYC).", "r²SCAN DFPT permittivity and Born charges with their ground state (14 atoms, 32 k-points, further k-points of its own for the field's response): 9 s on 16 vCPUs (AMD EPYC).", "Together these used 12 vCPU-minutes."]}}